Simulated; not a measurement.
{"formula": "CaLa2Rh9", "space_group": "R-3m", "property": "plasma frequency and Fermi velocity", "method": {"name": "r²SCAN", "program": "The DFT code and BoltzTraP2 26.3.1", "known_error": "In our tests on 28 metals, its plasma frequencies missed the measured ones by 13% in the median and were mostly too high, most of all in the magnets Fe and FeSn, at 1.7 and 2.6 times the measured."}, "notes": ["BoltzTraP2 interpolated the bands from 728 irreducible k-points. The sums over the Fermi surface are at 300 K, without spin–orbit coupling. The plasma frequency is Drude's, unscreened. All electrons are taken to have one mean free path λ, which isn't calculated. Correlations that make electrons heavier are left out."], "values": {"plasma_frequency_eV": 3.54, "rms_fermi_velocity_1e5_m_per_s": 2.89, "resistivity_times_mean_free_path_1e-16_ohm_m2": 12.6, "lowest_plasma_frequency_eV": 2.76, "highest_plasma_frequency_eV": 3.88, "resistivity_times_mean_free_path_along_best_axis_1e-16_ohm_m2": 11.2, "resistivity_times_mean_free_path_along_worst_axis_1e-16_ohm_m2": 16.6}, "structure": {"cell": {"a": 5.295, "c": 26.469}, "sites": [["Ca", "3a", 0, 0, 0], ["La", "6c", 0, 0, 0.137], ["Rh", "3b", 0, 0, 0.5], ["Rh", "6c", 0, 0, 0.3321], ["Rh", "18h", 0.1653, 0.8347, 0.4134]], "relaxed_in": "r²SCAN", "starting_structure": "a calculated one from the Alexandria database"}, "ground_state": {"method": "r²SCAN", "program": "dft", "energy_above_hull_meV_per_atom": 28, "magnetic_order": "none"}, "notes_on_the_results": {"notes": ["The plasma frequency is 3.88 eV in the ab plane and 2.76 along c, with a root mean square of 3.54. On their own k-mesh, these sums have 1.02 states per eV and atom at the Fermi level.", "The resistivity times λ is 11.2 × 10⁻¹⁶ Ω m² in the ab plane and 16.6 along c, with a harmonic mean of 12.6."]}, "run_times": {"this_property": ["r²SCAN single point with band energies (12 atoms, 256 k-points, bands at 48 k-points): 21 s on 4 vCPUs (AMD EPYC).", "r²SCAN single point with band energies, 6 runs (12 atoms, 256 k-points): from 15 s (bands at 290 k-points) to 35 s (bands at 728 k-points) on 16 vCPUs (AMD EPYC), summing to 2.6 min.", "BoltzTraP2, band interpolation and Boltzmann transport, 4 runs (12 atoms, 10 bands): from 4 s (48 irreducible k-points) to 9 s (728 irreducible k-points) on 4 vCPUs (AMD EPYC), summing to 24 s.", "Together these used 45 vCPU-minutes."]}}